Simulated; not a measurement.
{"formula": "CdZr4(PO4)6", "space_group": "R-3", "property": "Seebeck coefficient against doping and temperature", "of": {"carriers": "electrons"}, "method": {"name": "Boltzmann equation at a constant relaxation time, on HSE06's bands with spin–orbit coupling, as our own script fitted them to its levels and r²SCAN's", "program": "The DFT code and BoltzTraP2 26.3.1", "known_error": "In our only tests with gaps over 1 eV in r²SCAN, on three oxides and TiCoSb, whose gaps reach 2.2 eV, it fell short of all 14 measured coefficients, typically by a third."}, "notes": ["BoltzTraP2 interpolated the bands from 38 k-points that symmetry leaves distinct, and misses further points near the edges by about 2 meV.", "Each mass is that of one parabolic band with as many electrons and the same conductivity or Seebeck coefficient.", "The values without an axis are for grains of all orientations side by side.", "While one sign of carrier conducts, the coefficient depends on how the relaxation time changes with energy, and not on its length. The second set of values has scattering in proportion to the density of states, which in doped crystals missed measurements by more, nearly always falling short, and sometimes had the wrong sign.", "The highest power factor is sought among the dopings of 10¹⁷ to 10²¹ per cm³ that give the coefficient the carriers' own sign, and leave the Fermi level within 0.5 eV of the gap.", "Doping only moves the Fermi level in the static crystal's bands, which is crude at 10²¹ per cm³. Phonon drag and polarons are left out, and whether the crystal can be so doped or so heated isn't calculated.", "The remaining notes are on the crystal's structure and ground state.", "The gap in r²SCAN is typically 20 to 30% too narrow, by our tests."], "caution": "Some of these results are doubtful; see the notes after them.", "structure": {"cell": {"a": 8.901, "c": 22.205}, "sites": [["Cd", "3a", 0, 0, 0], ["Zr", "6c", 0, 0, 0.1479], ["Zr", "6c", 0, 0, 0.3643], ["P", "18f", 0.0113, 0.2936, 0.7463], ["O", "18f", 0.0123, 0.1974, 0.8037], ["O", "18f", 0.0259, 0.202, 0.6909], ["O", "18f", 0.028, 0.208, 0.4133], ["O", "18f", 0.0245, 0.8379, 0.9196]], "relaxed_in": "r²SCAN", "starting_structure": "a calculated one from the Materials Project"}, "values": {"net_doping_per_cm3": [1e+18, 1e+19, 1e+20, 1e+21], "seebeck_coefficient_microvolt_per_K": {"300 K": [-725, -526, -326, -105], "600 K": [-725, -527, -327, -109], "900 K": [-764, -565, -367, -172]}, "seebeck_coefficient_with_scattering_by_density_of_states_microvolt_per_K": {"300 K": [-745, -546, -346, -130], "600 K": [-764, -566, -367, -163], "900 K": [-865, -667, -470, -292]}, "seebeck_coefficient_by_axis_microvolt_per_K": {"a": {"300 K": [-725, -527, -326, -106], "600 K": [-723, -524, -324, -105], "900 K": [-746, -547, -348, -144]}, "c": {"300 K": [-724, -526, -326, -105], "600 K": [-729, -530, -330, -115], "900 K": [-786, -588, -390, -204]}}, "conductivity_over_relaxation_time_1e18_per_ohm_m_s": {"300 K": [0.00047, 0.0047, 0.046, 0.38], "600 K": [0.00026, 0.0026, 0.025, 0.2], "900 K": [0.00019, 0.0019, 0.019, 0.16]}, "conductivity_over_relaxation_time_by_axis_1e18_per_ohm_m_s": {"a": {"300 K": [0.0004, 0.004, 0.04, 0.32], "600 K": [0.00022, 0.0022, 0.022, 0.17], "900 K": [0.00016, 0.0016, 0.016, 0.13]}, "c": {"300 K": [0.0006, 0.0059, 0.058, 0.48], "600 K": [0.00033, 0.0033, 0.032, 0.26], "900 K": [0.00026, 0.0026, 0.026, 0.22]}}, "fermi_level_above_the_conduction_band_bottom_eV": {"300 K": [-0.2, -0.14, -0.08, -0.01], "600 K": [-0.41, -0.29, -0.17, -0.04], "900 K": [-0.63, -0.45, -0.27, -0.07]}, "conductivity_mass_in_electron_masses": {"300 K": [60, 60, 61, 75], "600 K": [110, 110, 110, 140], "900 K": [140, 140, 150, 180]}, "seebeck_mass_in_electron_masses": {"300 K": [6.0, 6.0, 5.8, 3.8], "600 K": [3.0, 3.0, 2.9, 2.0], "900 K": [2.7, 2.7, 2.7, 2.5]}, "highest_power_factor_over_relaxation_time_1e10_W_per_m_K2_s": {"300 K": 0.69, "600 K": 0.38, "900 K": 0.48}, "doping_at_that_power_factor_per_cm3": {"300 K": 4e+20, "600 K": 4e+20, "900 K": 8e+20}, "seebeck_coefficient_at_that_power_factor_microvolt_per_K": {"300 K": -204, "600 K": -205, "900 K": -193}, "gap_of_these_bands_eV": 5.87}, "ground_state": {"method": "r²SCAN", "program": "dft", "energy_above_hull_meV_per_atom": 0, "magnetic_order": "none"}, "notes_on_the_results": {"notes": ["The electrons are so heavy that they may hop rather than move in bands, which the calculation assumes.", "The bands are r²SCAN's, corrected by a fit to HSE06's own levels at 34 k-points. Near the edges the fit misses a point that is left out of it by about 2 meV, on average.", "The bands have a gap of 5.87 eV, against a gap of 4.65 eV in r²SCAN with spin–orbit coupling.", "Within 0.3 eV of their bottom, the conduction bands have minima at the zone-boundary point k = (0, 0.5, 1) (one valley). Here k is in the reciprocal axes of the conventional cell. Valleys with a barrier of under 15 meV between them count as one."]}, "run_times": {"this_property": ["r²SCAN+SOC single point with band energies, 4 runs (35 atoms, 25 k-points): from 10 s (bands at 4 k-points) to 1.9 min (bands at 52 k-points) on 16 vCPUs, summing to 3.6 min.", "Gaussian-process model of a hybrid's correction to the bands, 3 runs: 1 to 2 s each on 4 vCPUs (AMD EPYC), summing to 5 s.", "HSE06+SOC single point with band energies, 5 runs (35 atoms, 2×2×2 k-mesh, bands at 6 k-points, light settings): 2.1 to 2.8 min each on 32 vCPUs (Intel Xeon), summing to 13 min.", "BoltzTraP2, band interpolation and Boltzmann transport (35 atoms, 25 bands, 38 irreducible k-points): 7 s on 4 vCPUs (AMD EPYC).", "BoltzTraP2, band interpolation and search for valleys (35 atoms, 25 bands, 38 irreducible k-points): 2 s on 4 vCPUs (AMD EPYC).", "Together these used 7.7 vCPU-hours."]}}